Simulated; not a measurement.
{"formula": "AgTaS3", "space_group": "Cmcm", "property": "point defect", "of": {"defect": "W on Ta's site"}, "method": {"name": "HSE06 supercell at one k-point, with the atoms held where r²SCAN left them after a search in PBEsol, and corrected for its size", "program": "VASP 6.6.1, with our DFT code for the band gap and the permittivities, our DFT code for the step to the valence-band top, and pydefect 0.10.1 for the correction", "known_error": "Twenty donors' levels were 0.13 eV from measured ones on average, but the eight deeper than 0.1 eV were 0.3 off and the worst 1.2; those tests had no host whose gap r²SCAN closes. Any check of this hybrid's levels against measurement, here or in the notes, used r²SCAN's step from the supercell's highest filled level to the valence-band top. None was repeated with the hybrid's own step, which is used here. That step is calculated in our DFT code, and is taken to be the same in VASP."}, "notes": ["Charges from +1 to −1 were calculated, in a supercell of 50 atoms whose images lie 10.3 Å apart. There, at one mean-value k-point, away from Γ, VASP relaxed eleven defect structures with PBEsol, and then, with r²SCAN, the best at each charge that the defect held. A relaxation stops, often at its first step in the second functional, once it is predicted to gain under 4 meV more in the first or 8 meV in the second, and that gain is counted. One that runs out of steps may have up to 50 meV left. The size correction (after Kumagai and Oba) uses a static permittivity of 12 to 20 by axis, from our DFT code's perturbation theory with r²SCAN. That functional gives this crystal next to no gap, so the permittivity is a rough one, from a coarse k-mesh that avoids the points of high symmetry, and with the response to a field in HSE06.", "Only the nearest neighbours are listed, so longer bonds may be left out.", "Spin–orbit coupling is left out, though it is strong in the 5d shell of W, so any level or spin that involves that shell is less sure.", "The remaining notes are on the crystal's structure and ground state.", "A real form can lie above another if it is made at high pressure or temperature. DFT can also misrank two forms, as r²SCAN puts rutile above anatase, and hcp Co above bcc.", "r²SCAN puts Cu's and Ag's filled d levels too high, so such a compound's gap is typically 0.6 to 1.1 eV too narrow, and can close."], "caution": "Some of these results are doubtful; see the notes after them.", "values": {"host_band_gap_eV": 0.39, "stable_charges": [1, 0], "further_charges_may_be_stable": true, "transition_levels": [{"charges": "+1/0", "above_valence_band_eV": 0.13, "below_conduction_band_eV": 0.26}]}, "structure": {"cell": {"a": 3.387, "b": 14.139, "c": 7.781}, "sites": [["Ag", "4a", 0, 0, 0], ["Ta", "4c", 0, 0.2627, 0.25], ["S", "4c", 0, 0.8962, 0.25], ["S", "8f", 0, 0.3266, 0.5707]], "relaxed_in": "r²SCAN", "starting_structure": "a measured one from the Crystallography Open Database"}, "ground_state": {"method": "r²SCAN", "program": "our DFT code", "energy_above_hull_meV_per_atom": 11, "magnetic_order": "none"}, "notes_on_the_results": {"notes": ["VASP then ran HSE06 on three of the defect's structures and on the perfect cell, with the atoms held. Those are the states that were stable in r²SCAN or might become so, with any other spin that lay lowest in PBEsol but that neither of the two could hold, and the hybrid hasn't tested any other charge. The valence-band top is the perfect cell's highest level, moved by HSE06's own step from its k-point to the true top, and the gap of 0.4 eV is HSE06's by our DFT code. The step from the perfect cell's highest filled level to the valence-band top is 0.62 eV, by two HSE06 runs in our DFT code on r²SCAN's structures: the perfect supercell at its one k-point, and the crystal's own cell on a k-mesh. Having only one k-point shifts that level, usually downwards through the exact exchange, and counting the step from it cancels that error.", "As the Fermi level rises through the gap, the defect's charge goes from +1 to 0. (+1/0) lies 0.13 eV above the valence-band top and 0.26 eV below the conduction-band bottom. No negative state was found to be stable in the gap (though the crossing (0/−1) lies only 0.27 eV inside the conduction band).", "Counting from the valence-band top, the study from r²SCAN's energies, in the same gap, has (+1/0) at 0.33 eV.", "At a charge of +1, it has 8 S at 2.49 to 2.61 Å, where Ta had 8 S at 2.53 to 2.65 Å. At a charge of 0, with one unpaired electron and 76% of the atoms' spin on one W, it has 8 S at 2.48 to 2.60 Å, where Ta had 8 S at 2.53 to 2.65 Å.", "Where W has a partly filled d or f shell, its levels are less sure, since its structures and spins come from semilocal functionals, and a hybrid too can misplace such a shell. At a charge of −1 the extra electrons spread widely from each of the search's usual starting structures that settled in PBEsol, whose conduction band lies too low. So four distorted starting structures were relaxed again at a k-point where that band lies 0.40 eV higher. None gave a settled structure with those electrons localised in the gap. A DX centre isn't ruled out.", "The remaining notes are on the crystal's structure and ground state.", "The crystal lies 11 meV per atom above another structure of this formula, one from our own calculations in space group P-1."]}, "run_times": {"this_property": ["Our DFT code, r²SCAN single point (10 atoms, 60 k-points): 10 s on 4 vCPUs (Intel Xeon).", "Our DFT code, HSE06 single point with band energies, 2 runs (10 atoms, 80 k-points): 31 s (bands at 1 k-point) and 58 s (bands at 6 k-points) on 16 vCPUs (AMD EPYC).", "Our DFT code, HSE06 single point (10 atoms, 80 k-points): 23 s on 16 vCPUs (AMD EPYC).", "Our DFT code, r²SCAN single point with band energies (10 atoms, 108 k-points, bands at 4 k-points): 14 s on 4 vCPUs (Intel Xeon).", "Our DFT code, r²SCAN DFPT permittivity and Born charges with their ground state, stopped by an error (10 atoms, 60 k-points): 3.4 min on 16 vCPUs (Intel Xeon).", "Our DFT code, HSE06 DFPT permittivity and Born charges with their ground state (10 atoms, 60 k-points): 7.6 min on 32 vCPUs (AMD EPYC).", "Our DFT code, r²SCAN DFPT Γ-point phonons with their ground state (10 atoms, 60 k-points): 8.9 min on 16 vCPUs (Intel Xeon).", "pydefect, finite-size charge corrections, 13 runs: 2 s each on 4 vCPUs, summing to 26 s.", "Our DFT code, HSE06 single point of the perfect supercell for the step to the valence-band top (50 atoms, 1 k-point): 15 s on 16 vCPUs (Intel Xeon).", "Our DFT code, HSE06 single point with band edges for the step to the valence-band top (10 atoms, 128 k-points): 16 s on 16 vCPUs (Intel Xeon).", "Its runs, timed or not, include those on the perfect crystal, and the semilocal search for the defect's structures."]}}